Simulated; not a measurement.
{"formula": "La3ScIn4", "space_group": "P4/mmm", "property": "optical response and colour of a metal", "method": {"name": "r²SCAN", "program": "dft", "known_error": "In our tests on 21 metals, its reflectance near 633 nm missed the measured one by 4 percentage points in the median, but by 19 to 28 in copper, TiN and AuAl₂, and in an earlier test by 38 in VN."}, "notes": ["The spectrum is that of independent particles, without local fields or spin–orbit coupling. The free electrons' damping isn't calculated, but taken as 0.1 eV. The transitions between bands are smeared by 0.1 eV, and their lifetimes, which would smooth peaks and dips, are left out.", "A reflectance is a flat surface's at normal incidence, and the colour is that of its mirror reflection in daylight. They and ε are means over polarisations. The film is free-standing and has that mean ε, and the sunlight is AM1.5G. The sphere is far smaller than the wavelength, and a value for a range is a mean over photon energy.", "r²SCAN misplaces the f levels of La, so the transitions from or to them are unreliable.", "The lowest plasmon is taken as the first energy at which ε₁ rises through zero with an ε₂ under 2, or under 5 if that zero is sharp. The strongest peak of energy loss can lie far higher. Over 8 eV ε₁ often grazes zero, so the plasmon can be many eV wide, and another zero could have counted. Its energy hasn't been tested against measurement."], "values": {"unscreened_plasma_energy_of_free_electrons_eV": 2.92, "least_unscreened_plasma_energy_over_polarisations_eV": 1.99, "polarisation_of_plasmon_and_onset": "across c", "lowest_plasmon_eV": 11.78, "interband_onset_eV": null, "reflectance_percent": {"450 nm": 57, "550 nm": 59, "633 nm": 57, "650 nm": 57}, "permittivity_at_633_nm": {"ε1": -2.3, "ε2": 22}, "interband_ε2": {"0.5 eV": 58, "0.75 eV": 49, "1 eV": 39, "1.25 eV": 33, "1.5 eV": 28, "2 eV": 21, "3 eV": 9.9, "5 eV": 8.3}, "plasmonic_quality_−ε1/ε2_at_633_nm": 0.11, "colour_CIELAB": {"L*": 81, "a*": -1, "b*": 2, "C*": 2}, "sunlight_absorbed_by_an_opaque_piece_percent": 40, "daylight_through_a_10_nm_film_percent": 22, "width_of_hyperbolic_range_eV": 0.0, "absorption_of_a_small_sphere_in_water_um2_per_um3": {"400 to 700 nm": 18, "700 to 1350 nm": 4.8}, "mean_interband_ε2_from_800_to_2500_nm": 40}, "structure": {"cell": {"a": 3.774, "c": 16.081}, "sites": [["La", "1a", 0, 0, 0], ["La", "2g", 0, 0, 0.2654], ["Sc", "1b", 0, 0, 0.5], ["In", "2h", 0.5, 0.5, 0.1334], ["In", "2h", 0.5, 0.5, 0.4009]], "relaxed_in": "r²SCAN", "starting_structure": "a calculated one from the Alexandria database"}, "ground_state": {"method": "r²SCAN", "program": "dft", "energy_above_hull_meV_per_atom": 29, "magnetic_order": "none"}, "notes_on_the_results": {"notes": ["The free electrons' plasma energy is 2.92 eV (3.3 across c and 2.0 along c). The plasmon is given for light polarised across c, where the crystal conducts best. That polarisation's ε₁ first rises through zero at 0.47 eV, but with an ε₂ of 48 that is too damped to count as a plasmon. The lowest zero that is sharp, or has little loss, is the plasmon at 11.78 eV.", "Up to 8 eV, the mean ε₂ of the transitions between bands has a local peak of 8.3 at 5.0 eV. For light polarised across c, the ε₂ of the transitions between bands is already over 1 at 0.3 eV, the lowest energy that is looked at, so no onset is given. A clear window, in which it stays under 1 just above the plasmon, is looked for only where the plasmon lies under 5 eV.", "At 633 nm, depending on the polarisation, it reflects 55% across c and 61% along c, a contrast of 5 points by the unrounded values.", "Between 0.5 and 5 eV, a small sphere of it in water absorbs with its most prominent peak at 4.16 eV, where its cross-section for each volume is 62 μm² per μm³ and ε is −0.59 + 4.4i for the polarisation that absorbs most. The sphere's plasmon needs ε₁ near −3.5 and a small ε₂.", "From 4.23 eV to 5.27 eV, ε₁ is negative for one polarisation and positive for another, and that is the widest of several such stretches. But to count as hyperbolic it has to be larger in size than ε₂ in both, and no such range is 0.05 eV wide. Within that stretch it comes nearest at 4.60 eV, where ε is −1.9 + 7.4i across c and 2.3 + 7.6i along c."]}, "run_times": {"this_property": ["r²SCAN single point with independent-particle optics (8 atoms, 256 k-points, 104 empty bands, k·p interpolation between the k-points): 21 min on 4 vCPUs (AMD EPYC 9R45)."]}}